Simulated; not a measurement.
{"film": "amorphous In–Ga oxide (In:Ga = 1:1)", "defect": "one added H", "method": "Plane-wave PAW DFT in VASP 6.6.1, with the potentials In_d, Ga_d_GW, Zn, O and H, at 450 eV, in a periodic amorphous cell of about 72 metal atoms, made self-consistent at the one k-point (¼, ¼, ¼). Each run begins with a rough one in PBEsol, which in a charged cell gives a BRMIX warning, as it starts from neutral atoms. Every run is a single point at a structure that r²SCAN relaxed in our DFT code, in a cell that a learned potential had quenched. A defect's structure is a minimum from a search about one site. It needn't be the lowest there, nor its charge the stable one. The cell has one defect for about 100 O, and a uniform background cancels any charge. Its O are matched to the perfect film's by the least movement, which also names any vacant site, and a distance from the defect is from the nearest of that site and its H. r²SCAN and LAK are meta-GGAs, and HSE06 is a screened hybrid. A quadrupole coupling, as NMR sees it, is C_Q = eQV_zz/h, where V_zz is the largest principal value in size of the electric field gradient at the nucleus, with the atoms at rest and no spin. η is that tensor's asymmetry, from 0 to 1, and near 1 the sign of C_Q means little. Q is 2.85783 for ²H, −25.58 for ¹⁷O, 772 for ¹¹⁵In, 107 for ⁷¹Ga and 122 for ⁶⁷Zn, in mb (Pyykkö, Mol. Phys. 116, 1328, 2018), the last good to 8%. The cores are frozen, so their polarisation is left out. The atoms described are any H, any hydroxyl's O, the nearest metal to any H on metal and, where electrons are trapped, the nearby metal or pair of metals whose spheres gain most s electrons in r²SCAN. Beside an H, those must also match the metals that hold the electrons in our DFT code. If that leaves no O or no metal, the most changed one is added, which is that within 4 Å whose 1s level the defect moves most, up or down. In, Ga and Zn count as bonded to O within 2.65, 2.35 and 2.5 Å, and to H within 2.45, 2.2 and 2.25, and H to O within 1.3.", "film's_making": "The film is modelled by 8 cubic, periodic and stoichiometric cells of 180 atoms, with no surface and no hydrogen of their own. A learned potential cooled each from a melt, at 10 K/ps from 1,900 to 700 K, at no pressure. r²SCAN relaxed the cells to zero pressure, though a cube keeps a shear stress of about 1 GPa, and aged them: it put a vacancy (neutral, and +2) or a proton at each O, or a hydride beside each metal atom, relaxed, undid that and relaxed again, and kept any form that was over 0.04 eV lower with no O–O or metal–metal bond. A wider search can still find lower ones. A sputtered or ALD film isn't made so, and its structure may differ.", "known_errors": "Against PySCF's r²SCAN with all electrons in 11 small molecules, the gradients at In, Ga and Zn were on average 10 to 12% too small with the usual potentials, and 2 to 4% with semicore ones, which free the next s and p shells. With either they were about 4% too small at O, and 3% too large at H. In four cells of amorphous InGaZnO₄, semicore potentials raised In's by 10%, Ga's by 9% and Zn's by 4%. No value here is corrected for that. In five defects' cells with the usual potentials, a cutoff of 600 eV or four k-points moved an element's in r²SCAN by under 1% on average. No larger cell was tried, and no second code has repeated a film.", "lab_check": "Against seven measured couplings of Zn, Ga and O in crystalline oxides and hydroxides, r²SCAN's median miss was 20%, which misses our bar of 15%, LAK's 20% and HSE06's 18%. r²SCAN's were 20 to 26% too small at three Ga, 43% at the one Zn, and up to 17% too large at three O. With semicore potentials, which we tried afterwards, its median miss was 18%. We found none at In or H, or in a film.", "series": "Quadrupole couplings: added H atoms in amorphous In–Ga oxide (In:Ga = 1:1)", "cell": {"name": "cell 4, site 131", "atoms_with_no_defect": "In36 Ga36 O108", "side_Å": 13.31, "film's_density_g/cm³": 6.02}, "charge": "−1", "hydrogen_is": "a hydroxyl", "atoms_within_4_Å_of_the_defect_or_described_below,_by_their_numbers_in_this_cell,_xyz_in_Å": "H 180: 0.00 0.00 0.00; O 151: -0.54 -0.42 0.69; O 149: 1.39 0.44 -1.47; O 161: -1.31 -0.26 -2.17; In 9: -2.14 -1.38 -0.63; In 7: 0.95 -1.52 2.03; Ga 51: 2.62 0.90 -0.11; O 131: 2.40 -0.17 1.38; In 16: -1.91 0.92 1.86; In 27: -0.01 1.75 -2.49; O 135: -0.41 3.08 -0.58; O 140: -0.34 2.31 2.26; Ga 46: 0.65 3.14 0.93; O 148: -0.14 -2.91 -1.77; O 144: -2.81 1.94 0.22; Ga 62: 2.13 -0.85 -2.56; O 86: -3.37 -0.55 0.90; O 127: 2.32 2.66 0.36; O 141: 1.04 -3.29 0.88; O 114: 2.62 -2.11 -1.32; Ga 47: 1.40 -3.42 -0.89; O 130: -0.74 -2.36 2.97; O 146: -2.08 -3.27 0.30; In 23: 1.46 3.99 -2.83", "about_this_form": ["This form is a minimum in r²SCAN, but not in HSE06. Relaxing it in HSE06 in our DFT code led to another structure, with a move of 0.5 Å and a formation energy about 0.1 eV lower. All values here, HSE06's included, are at r²SCAN's structure.", "Its H is bonded as at charge +1, and metals nearby trap the two further electrons. Except in Ga-rich films with no In, such forms nearly always lie over their site's form at +1 in HSE06, even with the Fermi level at the conduction edge.", "The film doesn't go back once this defect is undone, so its changes include a lasting rearrangement."], "nuclei": [{"nucleus": "²H of atom 180", "is": "a hydroxyl's H", "neighbours_(and_how_many_O_each_metal_has)": "nearest O at 0.976 and 2.07 Å; its O has In at 2.24 Å (6 O), In at 2.28 Å (5 O), In at 2.29 Å (6 O)", "C_Q_MHz": {"r²SCAN": 0.266, "LAK": 0.265, "HSE06": 0.267}, "η": {"r²SCAN": 0.03, "LAK": 0.03, "HSE06": 0.02}}, {"nucleus": "¹⁷O of atom 151", "is": "a hydroxyl's O", "neighbours_(and_how_many_O_each_metal_has)": "In at 2.24 Å (6 O), In at 2.28 Å (5 O), In at 2.29 Å (6 O); H at 0.976 Å", "from_the_defect_Å": 0.98, "in_the_perfect_film": "In at 2.06 Å (5 O), In at 2.08 Å (6 O), In at 2.14 Å (6 O)", "moved_from_there_Å": 0.31, "in_the_perfect_film_in_r²SCAN": {"C_Q_MHz": 4.04, "η": 0.07}, "C_Q_MHz": {"r²SCAN": -5.7, "LAK": -5.97, "HSE06": -5.68}, "η": {"r²SCAN": 0.19, "LAK": 0.15, "HSE06": 0.21}}, {"nucleus": "¹¹⁵In of atom 23", "is": "a metal with a share of the trapped electrons", "neighbours": "O at 2.06, 2.11 and 2.17 Å; nearest metal In at 2.70 Å", "from_the_defect_Å": 5.11, "in_the_perfect_film": "O at 2.00, 2.02, 2.10 and 2.14 Å; nearest metal In at 3.19 Å", "moved_from_there_Å": 0.17, "s_electrons_gained_in_r²SCAN": 0.14, "in_the_perfect_film_in_r²SCAN": {"C_Q_MHz": 321, "η": 0.98}, "C_Q_MHz": {"r²SCAN": -335, "LAK": -347, "HSE06": -362}, "η": {"r²SCAN": 0.84, "LAK": 0.79, "HSE06": 0.8}}, {"nucleus": "¹¹⁵In of atom 27", "is": "a metal with a share of the trapped electrons", "neighbours": "O at 2.11, 2.17, 2.17, 2.37 and 2.41 Å; nearest metal In at 2.70 Å", "from_the_defect_Å": 3.04, "in_the_perfect_film": "O at 2.04, 2.10, 2.12, 2.15 and 2.16 Å; nearest metal Ga at 3.03 Å", "moved_from_there_Å": 0.6, "s_electrons_gained_in_r²SCAN": 0.06, "in_the_perfect_film_in_r²SCAN": {"C_Q_MHz": 182, "η": 0.33}, "C_Q_MHz": {"r²SCAN": 155, "LAK": 158, "HSE06": 167}, "η": {"r²SCAN": 0.95, "LAK": 0.99, "HSE06": 0.99}}], "other_atoms_within_4_Å": {"columns": "the atom (and its neighbours), its distance from the defect in Å, C_Q in MHz in the perfect film in r²SCAN, the same here in r²SCAN, LAK and HSE06, and η here in r²SCAN", "rows": ["O 149 (InGa2) 2.07 5.72 4.96 4.63 5.18 0.60", "O 161 (In3Ga) 2.54 2.12 -2.21 -2.03 -2.35 0.72", "In 9 (5 O) 2.62 203 295 293 313 0.98", "In 7 (6 O) 2.71 -179 225 225 238 0.93", "Ga 51 (4 O) 2.77 12.8 12.6 12.5 12.8 0.66", "O 131 (In2Ga) 2.77 4.92 5.29 4.86 5.57 0.49", "In 16 (6 O) 2.82 -162 -155 -155 -166 0.29", "O 135 (InGa2) 3.16 4.19 4.69 4.34 4.91 0.55", "O 140 (In3Ga, was In2Ga) 3.25 2.75 -2.11 -1.99 -2.19 0.68", "Ga 46 (4 O) 3.34 -19.0 -15.5 -15.5 -16.2 0.93", "O 148 (InGa2, was In2Ga2) 3.41 3.08 3.82 3.51 4.04 0.85", "O 144 (In2Ga) 3.42 5.51 5.67 5.25 5.93 0.15", "Ga 62 (4 O) 3.44 24.7 19.9 19.9 20.8 0.68", "O 86 (In3Ga) 3.53 -2.23 2.35 2.21 2.47 0.59", "O 127 (Ga3) 3.55 6.26 6.33 5.96 6.51 0.46", "O 141 (In2Ga) 3.56 4.74 4.81 4.50 5.04 0.69", "O 114 (InGa2) 3.62 5.44 5.27 4.88 5.51 0.34", "Ga 47 (4 O) 3.80 -14.0 -10.5 -10.5 -10.9 0.56", "O 130 (In2Ga) 3.87 4.50 4.67 4.31 4.96 0.78", "O 146 (InGa2) 3.89 4.89 4.91 4.59 5.10 0.46"]}, "run_times": ["r²SCAN ground state, with core levels and field gradients, in VASP, 2 runs (180 to 181 atoms): 800 to 1,009 s each on 16 vCPUs (AMD EPYC).", "LAK ground state, with core levels and field gradients, in VASP (181 atoms): 1,204 s on 16 vCPUs (AMD EPYC).", "HSE06 ground state, with core levels and field gradients, in VASP (181 atoms): 3,316 s on 16 vCPUs (Intel Xeon)."]}